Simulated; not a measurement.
{"fragment": "H", "formula": "H", "covered_by": "I*, 9 in the cell, or 6.6 a nm²", "face": "C54-TiSi₂(111)", "about": "Part of a network of reactions for the thermal atomic layer deposition of TiSi2 on itself. The slab was cut from the crystal at rev-vdW-DF2's lattice (a = 4.805, b = 8.267, c = 8.541 Å), and is 6.9 Å thick, with its lowest 42% of atoms held and Si outermost. In rev-vdW-DF2 it had the lowest surface energy of 26 endings of 9 low-index faces that aren't polar, each in its smallest cell, at chemical potentials midway between those of the film's equilibria with its two neighbouring solids. In rev-vdW-DF2's tests of this slab with Cl, CO and an adatom, a finer k-mesh than the energies' moved an energy of adsorption by up to 0.01 eV (1.1%), a wider cell (where the site was the same) by 0.006 eV (0.5%), and more held layers by 0.04 eV (3.5%), where the percentages are of those energies' mean size. The film is taken to be this form of the crystal, though it may grow in another, or be amorphous.", "method": "Plane-wave PAW DFT in our DFT code. rev-vdW-DF2 made the structures and vibrations, from starts that learned potentials proposed, and r²SCAN+rVV10, optB88-vdW and RPBE are single points on those structures. optB88-vdW is close kin to rev-vdW-DF2, so their agreement shows little. RPBE has no dispersion, so it binds large fragments too weakly, to the slab and to each other. A star marks what is adsorbed. Energies are electronic, with no zero-point energy unless they say so. PET-MAD ran with D3 dispersion. The slab is Ti24Si48, with its lowest 30 atoms held, in a cell of 1.36 nm² by 22.5 Å, with a dipole correction. Its k-mesh is 2×2 shifted for structures and 3×3 for energies, which are extrapolated from a Gaussian smearing of 0.2 eV. Each energy had a search for lower electronic states. rev-vdW-DF2's also tested for a magnet, and the other methods have spin only where it found one. In a bond or a structure the slab's atoms are marked (s) and the layer's (l), and z is from the slab's highest atom under the layer alone. Atoms count as bonded within 1.22 times the sum of their covalent radii plus 0.1 Å, and hollows of different stacking aren't told apart. Wavenumbers are with the slab held still, so by the reduced mass the stretch of a bond to one of its atoms is too low, by up to about half where that atom is much the lighter. The layer is held still too, so the stretch of a heavy atom's bond to one of its light atoms can be several times too low. The layer's copies are spectators, and whatever the equation names is added to them. Every structure has that same count, which stay whole on the slab but are arranged anew, and its energy is taken against the layer alone, as its own search arranged it, which needn't be the lowest way. What is added can squeeze the spectators into the rest of a small cell, which can cost more than on a wide face at this coverage. Only a metal atom that is added, bare or in a complex, may bond to spectators, and not if one of its ligands is their like. Any other bond to one counts as another species, and so as another step. Whether such a layer would form, or last at a process's temperature, isn't tested here.", "the_layer_alone_in_rev-vdW-DF2": {"copies_by_their_bonds": {"I to 1 Si and 1 Ti": 6, "I to 1 Si": 2, "I to 1 Si and 2 Ti": 1}, "it_rebuilds_the_face": "It moves atoms of the slab by up to about 1.2 Å."}, "known_errors": ["Against 9 binding energies of H, O and small molecules on Ru, Rh and Ir, derived from measurements, the mean absolute error was 0.33 eV (29% of the mean size) in rev-vdW-DF2, 0.49 (43%) in r²SCAN+rVV10, 0.33 (29%) in optB88-vdW and 0.29 (25%) in RPBE. In rev-vdW-DF2, all of them were too strong. RPBE's error is mostly that of NH₃ and two alkanes, which it binds too weakly or not at all. In rev-vdW-DF2, 7 differences between them of over 0.2 eV (0.61 on average) were 25% off, and 100% had the right sign. So rev-vdW-DF2 missed our pass mark (0.2 eV and 25%, with differences under 50% off and 85% right in sign). Trends between faces are barely tested. No measured case had a halogen, a precursor or a large ligand, or was on Mo or a compound.", "That check is of clean faces. Among spectators only two values were checked, water's binding among O on Ru and CO's barrier to burning among O on Rh (with 0.44 of a layer, against the measured 0.5), and the mean absolute error was 0.18 eV (20% of the mean size) in rev-vdW-DF2, 0.33 (37%) in r²SCAN+rVV10, 0.18 (21%) in optB88-vdW and 0.27 (30%) in RPBE. These are too few for a pass.", "A lower arrangement may exist. A fragment that is no step's reactant has seldom had such a start.", "Of 161 random states and tops on covered faces, a search twice as long from another seed found one lower by over 0.1 eV for 29 (18%), by 1.12 eV at most, and only a higher one for 25. It found one for 1 of the 2 that had none.", "In 14 random cases with no spin in the narrower cells, VASP's r²SCAN+rVV10 gave the saddles' heights over their two ends within 0.008 eV of this program's on average (1.0% of their mean size), and 0.04 eV at worst."], "search": "The learned potential PET-MAD relaxed 124 starts, and then 64 changes to the lowest. Some were set aside, as it bonded to a spectator (8 starts); one of the slab's atoms left its site (6 starts); a spectator rose out of contact with the slab (4 starts). Another learned potential relaxed the lowest again. DFT relaxed 4 of the proposed structures.", "reaction": "0.5 H2(g) → H*", "its_energy_eV": {"covered": {"rev-vdW-DF2": -0.08, "r²SCAN+rVV10": -0.08, "optB88-vdW": -0.05, "RPBE": 0.2, "range": "0.28 eV, 273% of their mean size (0.03 eV without RPBE)", "signs": "differ, but only by RPBE's"}, "clean": {"rev-vdW-DF2": -0.26, "r²SCAN+rVV10": -0.31, "optB88-vdW": -0.25, "RPBE": -0.13}}, "rise_from_the_clean_face_eV": {"rev-vdW-DF2": 0.18, "r²SCAN+rVV10": 0.23, "optB88-vdW": 0.2, "RPBE": 0.33, "range": "0.15 eV, 64% of their mean size (0.05 eV without RPBE)", "signs": "agree"}, "in_rev-vdW-DF2": {"bonded": "H to 1 Si and 1 Ti", "bonded_on_the_clean_face": "H to 1 Si and 1 Ti", "bonds_to_the_slab_Å": {"H1–Si(s)": [1.56], "H1–Ti(s)": [1.93]}, "bader_charge_e": -0.66, "work_function_eV": {"the_layer_alone": 4.91, "with_it": 4.89}, "wavenumbers_cm-1": "579 1090 1704", "to_the_nearest_spectators_Å": ["H1–I(l) 2.74", "H1–I(l) 2.80", "H1–I(l) 3.20"], "structure_Å": "H1 0.00 0.00 -0.03; Ti(s) 1.01 1.03 -1.31; Si(s) -1.31 0.84 0.03; I(l) 0.06 -2.62 0.78; I(l) 2.34 0.51 1.44; I(l) -1.54 1.30 2.46"}, "notes_on_the_results": {"doubts": ["H*, with the layer, moves an atom of the slab by about 1.59 Å, so it doesn't simply lie on the face as that was cut."]}, "run_times": ["a search for a fragment's layers with the learned potential PET-MAD (90 atoms): 1,979 s on 16 vCPUs (AMD EPYC).", "anneals by molecular dynamics, and relaxations with a learned potential, and not DFT (81 atoms): 85 s on one shared H100.", "relaxations with a learned potential, and not DFT, 2 runs (81 to 82 atoms): 1 s each on one shared H100.", "rev-vdW-DF2 relaxation of a slab in our DFT code, 9 runs (81 to 82 atoms): 67 to 147 s each on 16 vCPUs (AMD EPYC, Intel Xeon).", "rev-vdW-DF2 single point on a slab in our DFT code, with a search for lower electronic states, 3 runs (81 to 82 atoms): 22 to 511 s each on 16 vCPUs (AMD EPYC, Intel Xeon).", "a search for a fragment's poses with the learned potential PET-MAD (73 atoms): 61 s on 16 vCPUs (AMD EPYC).", "a search for a fragment's poses among spectators with the learned potential PET-MAD (82 atoms): 368 s on 16 vCPUs (AMD EPYC).", "r²SCAN+rVV10 single point on a slab in our DFT code, with a search for lower electronic states, 2 runs (81 to 82 atoms): 145 to 175 s each on 16 vCPUs (AMD EPYC, Intel Xeon).", "optB88-vdW single point on a slab in our DFT code, with a search for lower electronic states, 2 runs (81 to 82 atoms): 56 to 97 s each on 16 vCPUs (AMD EPYC, Intel Xeon).", "RPBE single point on a slab in our DFT code, with a search for lower electronic states, 2 runs (81 to 82 atoms): 33 to 68 s each on 16 vCPUs (AMD EPYC, Intel Xeon).", "rev-vdW-DF2 force constants of an adsorbate by finite differences in our DFT code (82 atoms): 75 s on 16 vCPUs (AMD EPYC)."]}